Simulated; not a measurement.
{"formula": "GaAlAs2", "space_group": "P-4m2", "property": "a dopant's or impurity's charge states, levels and formation energy", "of": {"defect": "interstitial O"}, "series": ["Guests between the atoms in GaAlAs2 (P-4m2)", "O between the atoms in different crystals"], "results": {"r²SCAN": {"method": {"name": "r²SCAN supercell at one k-point, searched from several starting structures in PBEsol, corrected for its size, and set against HSE06's band edges, with the energies of the states that are stable or nearly so from a larger supercell of 96 atoms at four k-points", "program": "VASP 6.6.1 for the supercells and the alignment of the band edges, and our DFT code for the host's permittivities, gap in HSE06 and competing phases, with our own scripts for the search, the relaxations and the size correction", "known_error": "As it's run here, against 10 measured levels of interstitials (all in Si or Ge), this method was 0.08 eV off on average, or 7% of the gap (18% at worst), where guessing mid-gap is 27% off. Any that it didn't find in the gap (2) count as at its edge. That passed our mark. The tests of the method as it's run here weren't blind: the calculation, and our rules for which values count, were refined after results on those cases had been seen, though nothing was fitted to them. Formation energies were checked only for 8 interstitial 3d metals in Si, and were 0.43 eV (16%) from measured ones on average, and mostly too low.", "formation_energies": "They are VASP's, all raised by 0.10 eV, which is our DFT code's difference from it on single points at a charge of 0, each with its own elements. That is because VASP's PAW files here are lighter."}, "values": {"host_band_gap_in_HSE06_eV": 1.85, "stable_charges": [0, -2], "further_charges_may_be_stable": true, "transition_levels": [{"charges": "0/-2", "above_valence_band_eV": 1.1, "below_conduction_band_eV": 0.75}], "formation_energy_with_fermi_level_at_valence_band_top_eV": {"0": 3.15, "-1": 5.02, "-2": 5.35}, "formation_energy_with_fermi_level_in_mid_gap_eV": 3.15, "growth_for_these_energies": {"favours_the_defect": "most", "chemical_potentials_from_elements_at_0_K_eV": {"O": -4.68}, "in_equilibrium_with": ["elemental As", "solid AlAs from the Materials Project", "solid Al₂O₃ from the Materials Project"]}}, "bader_charges": {"method": "Bader's partition of r²SCAN's density in our DFT code, on VASP's structures and spins, in units of e. They are usually much smaller than formal charges.", "by_the_cell's_charge": {"0": {"guest": -1.44, "nearest_neighbours": [{"element": "Al", "count": 1, "mean_charge": 2.26, "in_the_perfect_crystal": 2.11}, {"element": "As", "count": 1, "mean_charge": -0.23, "in_the_perfect_crystal": -1.45}]}, "−2": {"guest": -1.64, "nearest_neighbours": [{"element": "Ga", "count": 1, "mean_charge": 0.98, "in_the_perfect_crystal": 0.78}, {"element": "Al", "count": 2, "mean_charge": 2.23, "in_the_perfect_crystal": 2.11}]}}}, "second_code": {"method": "Our DFT code repeated the stable states in r²SCAN as single points on VASP's structures and spins, with its own PAW files and its own energies of the elements. It then searched each for a lower electronic state, with the spin free and the atoms held. The structures, the band edges, any change in a larger supercell and any hydrogen-like estimate are taken from the first calculation, so those aren't checked.", "levels_above_valence_band": {"(0/−2)": {"VASP_eV": 1.1, "dft_eV": 1.1, "difference_as_percent_of_the_gap": 0.3}}, "formation_energy_from_the_elements_in_mid_gap": {"VASP_eV": -1.62, "dft_eV": -1.52, "difference_as_percent": 6.0}, "search_by_charge": {"0": "It found no state more than 0.05 eV lower.", "−2": "It found no state more than 0.05 eV lower."}}}, "HSE06": {"method": {"name": "HSE06 supercell at one k-point, with the atoms relaxed from where r²SCAN left them after a search in PBEsol, and corrected for its size, with r²SCAN's changes of energy in a larger supercell of 96 atoms at four k-points", "program": "Our DFT code, after the semilocal runs in VASP 6.6.1, with our own scripts for the search, the relaxations and the size correction", "known_error": "As it's run here, against 9 measured levels of interstitials (all in Si or Ge), this method was 0.13 eV off on average, or 12% of the gap (28% at worst), where guessing mid-gap is 26% off. Any that it didn't find in the gap (2) count as at its edge. That missed our pass mark, since it lacked over a fifth of the levels. It gave no value for 1 more. The tests of the method as it's run here weren't blind: the calculation, and our rules for which values count, were refined after results on those cases had been seen, though nothing was fitted to them."}, "values": {"host_band_gap_eV": 1.85, "stable_charges": [0, -2], "further_charges_may_be_stable": true, "transition_levels": [{"charges": "0/-2", "above_valence_band_eV": 1.17, "below_conduction_band_eV": 0.67}]}}, "DD-RSH-CAM": {"method": {"name": "DD-RSH-CAM supercell at one k-point, with the atoms relaxed from where r²SCAN left them after a search in PBEsol, and corrected for its size, with r²SCAN's changes of energy in a larger supercell of 96 atoms at four k-points", "program": "Our DFT code, after the semilocal runs in VASP 6.6.1, with our own scripts for the search, the relaxations and the size correction", "known_error": "As it's run here, against 9 measured levels of interstitials (all in Si or Ge), this method was 0.23 eV off on average, or 20% of the gap (54% at worst), and mostly too high, where guessing mid-gap is 26% off. Any that it didn't find in the gap (2) count as at its edge. That missed our pass mark, since it lacked over a fifth of the levels. It gave no value for 1 more. The tests of the method as it's run here weren't blind: the calculation, and our rules for which values count, were refined after results on those cases had been seen, though nothing was fitted to them."}, "values": {"host_band_gap_eV": 2.01, "stable_charges": [0, -2], "further_charges_may_be_stable": true, "transition_levels": [{"charges": "0/-2", "above_valence_band_eV": 1.22, "below_conduction_band_eV": 0.8}]}}}, "agreement": "The functionals r²SCAN, HSE06 and DD-RSH-CAM agree that this defect can turn negative (an acceptor level), and that it is stable at a charge of 0 and −2. A level counts here however deep it is, and needn't dope the crystal. Further charges may be stable in each. The one level that can be compared is (0/−2): r²SCAN, HSE06 and DD-RSH-CAM put it 59%, 63% and 61% of the way up their gaps, and differ by 4% of the gap. These results aren't independent: the hybrids start from r²SCAN's structures and spins, or from each other's, and try no other charge, and r²SCAN takes HSE06's band edges.", "formation_energy_from_the_elements_in_mid_gap": {"about": "The guest comes from its element at 0 K, and any atom that it replaces returns to its own, so no compound limits their chemical potentials. The Fermi level is in the middle of HSE06's gap, and each method has its own lowest charge there. The elements have r²SCAN's structures and magnetic orders in each method, but for weak moments and moves worth under 0.05 eV, and any change that r²SCAN found in a larger supercell is added in each. Unless it's noted otherwise, the r²SCAN and rev-vdW-DF2 values are VASP's, shifted by our DFT code's difference from it on single points in r²SCAN. The HSE06 value comes from the same code and supercells as its levels, with no dispersion forces. The rev-vdW-DF2 value comes from single points in VASP on r²SCAN's structures and spins, at each charge within 0.5 eV of the lowest in r²SCAN. HSE06's and rev-vdW-DF2's formation energies haven't been checked against measurements.", "r²SCAN": {"program": "VASP, shifted towards our DFT code", "charge": 0, "energy_eV": -1.52}, "HSE06": {"program": "our DFT code", "charge": 0, "energy_eV": -1.35, "by_charge_with_fermi_level_at_valence_band_top_eV": {"0": -1.35, "−2": 1.0}}, "rev-vdW-DF2": {"program": "VASP, shifted towards our DFT code", "charge": 0, "energy_eV": -1.54}, "agreement": {"on_the_sign": "they agree", "spread_eV": 0.19, "spread_as_percent_of_the_mean_size": 13}}, "explaining_quantities": {"about": "These are for the first supercell, and the charges that came out stable, except those whose energy is only an estimate. Each functional relaxes from the last one's structure, and stops once it's predicted to gain under 8 meV more (16 in r²SCAN, after its first step), so distances may be a few hundredths of an Å off its own minimum, or still the last one's. One k-point can split bonds that should be equal, by as much as 6% for a soft centre in a narrow gap, and so a splitting of that size doesn't show a real distortion. A guest's move off its site may be false too. Orbitals are Kohn–Sham ones at the supercell's one k-point, which misses the band edges, and count from that functional's own valence-band top with no correction for the cell's charge, so they aren't transition levels. The nearest atoms needn't all be bonded.", "host_band_edges_on_r²SCAN's_structure_with_the_mean_potentials_aligned": {"r²SCAN": {"valence_band_top_eV": 0.0, "conduction_band_bottom_eV": 1.45}, "HSE06": {"valence_band_top_eV": -0.2, "conduction_band_bottom_eV": 1.65}}, "host_static_permittivity_in_r²SCAN_principal_values": [11.8, 11.8, 11.8], "r²SCAN": {"moments_and_shares": "within VASP's atomic spheres", "by_charge": {"0": {"nearest_atoms_Å": {"Al": [1.71], "As": [1.78, 2.88], "Ga": [2.99]}, "largest_move_of_a_host_atom_Å": 0.5, "the_cell's_moment_μB": 0, "highest_filled_orbital": {"eV": -0.2, "percent_on_the_guest": 1}, "lowest_empty_orbital": {"eV": 2.1, "percent_on_the_guest": 1}}, "-2": {"nearest_atoms_Å": {"Al": [1.82, 1.82], "Ga": [2.08], "As": [2.83]}, "largest_move_of_a_host_atom_Å": 0.51, "the_cell's_moment_μB": 0, "highest_filled_orbital": {"eV": 0.11, "percent_on_the_guest": 1}, "lowest_empty_orbital": {"eV": 2.19, "percent_on_the_guest": 1}}}}, "HSE06": {"moments_and_shares": "Hirshfeld's and Voronoi's, in our DFT code", "by_charge": {"0": {"nearest_atoms_Å": {"Al": [1.71], "As": [1.77, 2.89], "Ga": [3.0]}, "largest_move_of_a_host_atom_Å": 0.5, "the_cell's_moment_μB": 0, "highest_filled_orbital": {"eV": -0.24, "percent_on_the_guest": 1}, "lowest_empty_orbital": {"eV": 2.46, "percent_on_the_guest": 1}}, "-2": {"nearest_atoms_Å": {"Al": [1.81, 1.82], "Ga": [2.08], "As": [2.83]}, "largest_move_of_a_host_atom_Å": 0.52, "the_cell's_moment_μB": 0, "highest_filled_orbital": {"eV": 0.05, "percent_on_the_guest": 1}, "lowest_empty_orbital": {"eV": 2.54, "percent_on_the_guest": 1}}}}, "DD-RSH-CAM": {"moments_and_shares": "Hirshfeld's and Voronoi's, in our DFT code", "by_charge": {"0": {"nearest_atoms_Å": {"Al": [1.69], "As": [1.74, 2.89], "Ga": [3.01]}, "largest_move_of_a_host_atom_Å": 0.48, "the_cell's_moment_μB": 0, "highest_filled_orbital": {"eV": -0.24, "percent_on_the_guest": 1}, "lowest_empty_orbital": {"eV": 2.54, "percent_on_the_guest": 1}}, "-2": {"nearest_atoms_Å": {"Al": [1.8, 1.8], "Ga": [2.06], "As": [2.84]}, "largest_move_of_a_host_atom_Å": 0.54, "the_cell's_moment_μB": 0, "highest_filled_orbital": {"eV": 0.07, "percent_on_the_guest": 0}, "lowest_empty_orbital": {"eV": 2.62, "percent_on_the_guest": 1}}}}}, "structure": {"host": {"relaxed_in": "r²SCAN", "relaxed_by": "our DFT code", "cell": {"a": 4.014, "c": 5.669}, "sites": [["Ga", "1a", 0, 0, 0], ["Al", "1c", 0.5, 0.5, 0.5], ["As", "2g", 0, 0.5, 0.2507]], "starting_structure": "an ordered model of a disordered alloy, made by putting other elements into a structure from the Materials Project or the Crystallography Open Database and relaxing it with the learned potential PET-OMat"}, "defect_in_r²SCAN": {"supercell_vectors_Å": [[-4.014, -8.028, -5.669], [4.014, -8.028, 5.669], [-8.028, 4.014, 5.669]], "the_16_nearest_atoms_from_the_guest_by_charge_Å": {"0": [["Al", -0.1, -0.98, -1.4], ["As", -0.1, 1.72, 0.44], ["As", -0.09, -2.88, 0.13], ["Ga", 1.97, 1.48, 1.7], ["Ga", -2.19, 1.47, 1.68], ["As", 1.91, -0.71, -2.75], ["As", -2.12, -0.68, -2.72], ["As", 1.9, -0.65, 2.95], ["Ga", 1.88, -2.66, 1.53], ["Al", -0.11, 3.38, -1.36], ["As", -2.08, -0.64, 2.95], ["Ga", -2.08, -2.67, 1.54], ["Al", 3.83, -0.65, -1.22], ["As", 3.87, 1.36, 0.17], ["As", -4.1, 1.34, 0.12], ["Al", -4.1, -0.68, -1.27]], "-2": [["Al", 0.21, -1.56, 0.91], ["Al", 0.2, 1.57, 0.9], ["Ga", -1.51, 0.0, -1.44], ["As", 0.33, 0.02, 2.81], ["Ga", 2.3, 0.01, -1.68], ["As", -1.86, -2.17, -0.33], ["As", -1.86, 2.17, -0.34], ["As", 2.34, -2.02, -0.29], ["As", 2.32, 2.04, -0.29], ["As", 0.3, -0.01, -3.14], ["Ga", -1.73, 0.01, 4.05], ["Al", -3.77, -2.03, 1.13], ["Al", -3.76, 2.05, 1.12], ["As", -3.7, 0.0, 2.52], ["As", 0.26, -3.81, 2.41], ["As", 0.27, 3.83, 2.4]]}}}, "notes": {"on all the methods": ["Charges from 0 to −2 were calculated, in a supercell of 48 atoms whose images lie 10.6 Å apart. There, at one mean-value k-point, away from Γ, VASP relaxed 44 defect structures with PBEsol, and then, with r²SCAN, the best at each charge that the defect held. A relaxation stops, often at its first step in the second functional, once it is predicted to gain under 4 meV more in the first or 8 meV in the second (16 after its first step), and that gain is counted. One that runs out of steps may have up to 50 meV left. The size correction (after Kumagai and Oba) uses a static permittivity of 11.8. Of the structures in PBEsol, 24 began from random places, at charges of 0 and −2, and two of these came to no usable end. Where PBEsol left other forms near the best there, the lowest few were relaxed in r²SCAN too. Last, three in PBEsol began from the best structure of a nearby charge. That stage found no clearly lower state that is counted. Since the first supercell's size can decide between close structures, three more of them, at a charge of 0, were relaxed in r²SCAN in a larger one too. No clearly lower state came of that.", "No run was made at a positive charge, since the search stops where PBEsol shows no level of the defect's own for more holes, so such a state isn't ruled out.", "Only its likeliest places and some random ones were calculated, so a lower one may have been missed.", "A guest that takes a host atom's site, and leaves that atom between the others, can count as this defect too, but the search often misses such forms. The values aren't compared with those of the two as separate defects, which may cost less.", "Only the nearest neighbours are listed, so longer bonds may be left out.", "Every value leaves out spin–orbit coupling, which in r²SCAN narrows the host's gap by 0.10 eV (7%).", "The host was relaxed with its symmetry kept. On a coarser k-mesh that both codes took, VASP's gap with the supercell's PAW files differs from our DFT code's in HSE06 by −0.003 eV (−0.2%), and in DD-RSH-CAM by −0.003 eV (−0.2%).", "DD-RSH-CAM's share of exact exchange comes from the electronic permittivity in r²SCAN, and wasn't made self-consistent. Fitted to the screening in the random-phase approximation on r²SCAN's bands, its inverse range is 1.20 Å⁻¹.", "The search can still miss a lower structure. In 91 settled defects of a random sample, twelve further random starting structures at each charge that they held lowered the least energy at some Fermi level by over 0.1 eV in 11, in r²SCAN's first supercell. The median of those falls was 0.4 eV (17% of the gap), and the largest 1.9 eV. Counting unstable charges too, 27 of 424 states fell by over 0.1 eV. This record's values include no such further random structures.", "To scale any error here, 0.1 eV is 5.4% of this crystal's gap in HSE06. The tests and other runs of ours that the methods' notes cite mostly used earlier builds of the programs."], "on r²SCAN": ["Aligned by the mean electrostatic potential, HSE06's valence-band top lies 0.20 eV below r²SCAN's, and its conduction-band bottom 0.19 eV above r²SCAN's, whose gap is 1.45 eV with the supercell's settings. Unless it is said below, a deep level stays put while those edges move, so its depth changes by that edge's shift.", "With r²SCAN, VASP also relaxed the states that are stable or nearly so in a larger supercell, of 96 atoms whose images lie 13.9 Å apart, and corrected them likewise. That changed their energies by +0.10 eV at 0, +0.16 eV at −1 and +0.04 eV at −2. In that cell they and the perfect crystal were last relaxed with four k-points in place of one, which by itself changed their energies by up to 0.04 eV, except that a state with a trapped or a widely spread carrier kept one, and takes that change from a state without it. The results include those changes, while the structures are the first cell's. Any other charge takes the change of the nearest one that was repeated. Counting from the valence-band top, the first cell alone gave (0/−2) at 1.13 eV.", "The level (0/−2) takes more than one electron at once (negative U), and there the charge −1 lies 0.77 eV higher.", "At a charge of −2, it has 2 Al at 1.82 Å and 1 Ga at 2.08 Å. At a charge of 0, it has 1 Al at 1.71 Å and 1 As at 1.78 Å.", "These energies put the crystal 4 meV per atom above its competing phases of other formulas, which is within the functional's error, so it is taken as level with them, which narrows the chemical potentials' range or fixes them. From its element at 0 K, whatever else that would form, it costs 4.68 eV less.", "O₂ is taken as no richer than at 1000 K and 1 bar, and all else is at 0 K.", "The chemical potentials rest on energies at 0 K in r²SCAN, by our DFT code, of the elements, the host and any competing phases, each relaxed within its symmetry and searched for lower magnetic states in small cells. Those phases were picked from lists of known and predicted crystals by earlier calculations and learned potentials' estimates, so one may have been missed. Unmeasured cells that seem to be only the host with a little of the guest weren't counted."], "on HSE06": ["Our DFT code then relaxed the perfect cell and three of the defect's structures in HSE06, on the same lattice. The perfect cell's atoms hardly moved. The valence-band top and the gap of 1.85 eV are HSE06's by our DFT code for the crystal's own cell, whose atoms were relaxed likewise, but on a k-mesh and with its symmetry kept. That hardly changed the gap.", "At each structure's end our DFT code searched for a lower electronic state, with the net spin free. The atoms were held in that search, so it can miss a state that is lower only once they have moved. For the states that count it found none more than 0.03 eV lower.", "With r²SCAN, VASP also relaxed the states that are stable or nearly so in a larger supercell, of 96 atoms whose images lie 13.9 Å apart, and corrected them likewise. That changed their energies by +0.10 eV at 0, +0.16 eV at −1 and +0.04 eV at −2. In that cell they and the perfect crystal were last relaxed with four k-points in place of one, which by itself changed their energies by up to 0.04 eV, except that a state with a trapped or a widely spread carrier kept one, and takes that change from a state without it. HSE06 wasn't run in that cell, and its energies at those charges are given the same changes. Any other charge takes the change of the nearest one that was repeated.", "As the Fermi level rises through the gap, the defect's charge goes from 0 to −2. (0/−2) lies 1.17 eV above the valence-band top and 0.67 eV below the conduction-band bottom. It takes more than one electron at once (negative U), and there the charge −1 lies 0.76 eV higher. No positive state was found to be stable in the gap.", "Counting from the valence-band top, the study from r²SCAN's energies, in the same gap, has (0/−2) at 1.10 eV.", "At a charge of −2, it has 2 Al at 1.82 Å and 1 Ga at 2.08 Å. At a charge of 0, it has 1 Al at 1.71 Å and 1 As at 1.77 Å.", "The defect's own relaxation in HSE06 gained 0.02 eV at 0, 0.01 eV at −1 and 0.01 eV at −2."], "on DD-RSH-CAM": ["Our DFT code then relaxed the perfect cell and three of the defect's structures in DD-RSH-CAM, on the same lattice. The perfect cell's atoms moved by up to 0.01 Å, which gained 0.01 eV, and the defect's structures were given the same moves beforehand. The valence-band top and the gap of 2.01 eV are DD-RSH-CAM's by our DFT code for the crystal's own cell, whose atoms were relaxed likewise, but on a k-mesh and with its symmetry kept. That narrowed the gap by 0.01 eV. DD-RSH-CAM's share of exact exchange falls from 100% at short range to 10% at long range, which is the inverse of the crystal's electronic permittivity, and is half way between at 0.4 Å.", "At each structure's end our DFT code searched for a lower electronic state, with the net spin free. The atoms were held in that search, so it can miss a state that is lower only once they have moved. For the states that count it found none more than 0.03 eV lower.", "With r²SCAN, VASP also relaxed the states that are stable or nearly so in a larger supercell, of 96 atoms whose images lie 13.9 Å apart, and corrected them likewise. That changed their energies by +0.10 eV at 0, +0.16 eV at −1 and +0.04 eV at −2. In that cell they and the perfect crystal were last relaxed with four k-points in place of one, which by itself changed their energies by up to 0.04 eV, except that a state with a trapped or a widely spread carrier kept one, and takes that change from a state without it. DD-RSH-CAM wasn't run in that cell, and its energies at those charges are given the same changes. Any other charge takes the change of the nearest one that was repeated.", "As the Fermi level rises through the gap, the defect's charge goes from 0 to −2. (0/−2) lies 1.22 eV above the valence-band top and 0.80 eV below the conduction-band bottom. It takes more than one electron at once (negative U), and there the charge −1 lies 0.70 eV higher. No positive state was found to be stable in the gap.", "Counting from the valence-band top, the study from r²SCAN's energies, in HSE06's gap of 1.8 eV, has (0/−2) at 1.10 eV. That puts (0/−2) 0.75 eV below HSE06's conduction-band bottom.", "At a charge of −2, it has 2 Al at 1.80 Å and 1 Ga at 2.06 Å. At a charge of 0, it has 1 Al at 1.69 Å and 1 As at 1.74 Å.", "The defect's own relaxation in DD-RSH-CAM gained 0.05 eV at 0, 0.04 eV at −1 and 0.04 eV at −2."]}, "run_times": ["HSE06 single point, with a search for lower states, in our DFT code (48 atoms): 407 s on 8 vCPUs (Intel Xeon).", "HSE06 relaxation, with a search for lower states, in our DFT code, 4 runs (48 to 49 atoms): 196 to 1,221 s each on 8 vCPUs (AMD EPYC, Intel Xeon).", "HSE06 band edges of the host in our DFT code, 2 runs (4 atoms): 8 s each on 16 vCPUs (AMD EPYC).", "HSE06 relaxation of the host's own cell in our DFT code (4 atoms): 9 s on 8 vCPUs (AMD EPYC).", "DD-RSH-CAM single point, with a search for lower states, in our DFT code (48 atoms): 642 s on 8 vCPUs (AMD EPYC).", "DD-RSH-CAM relaxation, with a search for lower states, in our DFT code, 4 runs (48 to 49 atoms): 744 to 4,375 s each on 8 vCPUs (AMD EPYC, Intel Xeon).", "DD-RSH-CAM band edges of the host in our DFT code, 2 runs (4 atoms): 10 s each on 16 vCPUs (AMD EPYC).", "DD-RSH-CAM relaxation of the host's own cell in our DFT code (4 atoms): 11 s on 8 vCPUs (AMD EPYC).", "HSE06 single point of a reference in our DFT code (2 atoms): 10 s on 8 vCPUs (AMD EPYC).", "r²SCAN single point, with a search for lower states, in our DFT code, 3 runs (48 to 49 atoms): 50 to 121 s each on 8 vCPUs (AMD EPYC, Intel Xeon).", "r²SCAN single point of a reference in our DFT code (2 atoms): 9 s on 8 vCPUs (AMD EPYC)."]}